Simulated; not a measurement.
{"formula": "Ta3Cr8Al", "space_group": "P3m1", "property": "electric field gradients and quadrupole couplings", "method": {"name": "r²SCAN", "program": "dft", "known_error": "In our tests on 74 crystals, 83 quadrupole couplings of various elements lay typically 10% from the measured ones, and within 25% four times in five, though small ones can be far off."}, "notes": ["The gradients are for atoms at rest. Vzz is the tensor's principal value of largest size. A coupling is the size of eQVzz/h, for the isotope's tabulated quadrupole moment Q (Stone, IAEA, INDC(NDS)-0833, 2021). A site's number counts its element's sites in the structure's order.", "Spin–orbit coupling is left out, which can move the gradients at and beside Ta. In our tests it moved some heavy elements' by next to nothing, and Bi's in Bi₂Se₃ by over half.", "The remaining notes are on the crystal's structure and ground state.", "r²SCAN puts the magnetic metals Cr, Fe and Co too low in energy beside many of their compounds, so one that has been made can seem unstable, most of all where that element is among its competing phases."], "caution": "Some of these results are doubtful; see the notes after them.", "values": {"sites": {"Ta1": {"Vzz_1e21_V_per_m2": -4.58, "asymmetry": 0.0, "isotope": "181Ta", "quadrupole_coupling_size_MHz": 351, "highest_NQR_line_MHz": 75.3}, "Ta2": {"Vzz_1e21_V_per_m2": 2.95, "asymmetry": 0.0, "isotope": "181Ta", "quadrupole_coupling_size_MHz": 226, "highest_NQR_line_MHz": 48.4}, "Ta3": {"Vzz_1e21_V_per_m2": 11.1, "asymmetry": 0.0, "isotope": "181Ta", "quadrupole_coupling_size_MHz": 853, "highest_NQR_line_MHz": 183}, "Cr1": {"Vzz_1e21_V_per_m2": -4.06, "asymmetry": 0.0, "isotope": "53Cr", "quadrupole_coupling_size_MHz": 14.7, "highest_NQR_line_MHz": 7.36}, "Cr2": {"Vzz_1e21_V_per_m2": -5.17, "asymmetry": 0.0, "isotope": "53Cr", "quadrupole_coupling_size_MHz": 18.8, "highest_NQR_line_MHz": 9.38}, "Cr3": {"Vzz_1e21_V_per_m2": -1.86, "asymmetry": 0.57, "isotope": "53Cr", "quadrupole_coupling_size_MHz": 6.76, "highest_NQR_line_MHz": 3.56}, "Cr4": {"Vzz_1e21_V_per_m2": 3.1, "asymmetry": 0.39, "isotope": "53Cr", "quadrupole_coupling_size_MHz": 11.2, "highest_NQR_line_MHz": 5.75}, "Al": {"Vzz_1e21_V_per_m2": 0.01}}}, "structure": {"cell": {"a": 4.833, "c": 7.946}, "sites": [["Ta", "1a", 0, 0, 0], ["Ta", "1a", 0, 0, 0.3808], ["Ta", "1b", "1/3", "2/3", 0.5053], ["Cr", "1c", "2/3", "1/3", 0.4423], ["Cr", "1c", "2/3", "1/3", 0.9424], ["Cr", "3d", 0.496, 0.504, 0.1901], ["Cr", "3d", 0.8357, 0.1643, 0.6933], ["Al", "1b", "1/3", "2/3", 0.8779]], "relaxed_in": "r²SCAN", "starting_structure": "a calculated one from the Materials Project"}, "ground_state": {"method": "r²SCAN", "program": "dft", "energy_above_hull_meV_per_atom": 148, "magnetic_order": "none"}, "notes_on_the_results": {"notes": ["By Löwdin's projections, Al's p orbital along the axis of Vzz holds 0.85 electrons, and the two across it 0.84 each on average. These counts move charge from anions to cations, so they compare only between sites with like neighbours, and to about 0.03 electron. In our tests an imbalance of under 0.2 electron followed the gradient poorly.", "At Ta1, Ta2, Ta3, Cr1, Cr2, Cr3 and Cr4, a coarser mesh of k-points may change the gradient by up to a quarter, or by 0.04 × 10²¹ V/m² where it is small.", "At Al the asymmetry comes out as 0.00, with Vzz along c (towards a neighbouring Ta), and 27Al's coupling and highest NQR line as 0.047 and 0.014 MHz. Only Vzz is given as a value, and it shows only that the gradient is near zero, since in a metal so small a one may be mostly the k-mesh's noise."]}, "run_times": {"this_property": ["r²SCAN single point with electric field gradients (12 atoms, 1,352 k-points): 31 s on 16 vCPUs (AMD EPYC).", "r²SCAN single point with electric field gradients (12 atoms, 700 k-points): 49 s on 4 vCPUs (AMD EPYC).", "r²SCAN single point (12 atoms, 700 k-points): 63 s on 4 vCPUs (AMD EPYC).", "Together these used 16 vCPU-minutes."]}}